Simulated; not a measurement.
{"formula": "CsZn4(BO3)3", "space_group": "P2/c", "property": "phonon spectrum", "method": {"name": "harmonic phonons by finite displacements in r²SCAN", "program": "The DFT code for the forces and phonopy 4.13 for the interpolation, with our own scripts for the force constants and sums", "known_error": "In our tests of r²SCAN on insulators without moments, the highest optical frequency at Γ, without any longitudinal shift, was typically 1.3% from the measured one (91 crystals) and the entropy at 298 K 1.2% (62), with nine in ten within about 6 and 4%, but one soft polar mode was 30% too low."}, "notes": ["The force constants are from frozen waves at 8 distinct wavevectors, on a superlattice that is at least 10 Å across.", "The LO–TO splitting is from Born charges and ε∞ found by perturbation theory with r²SCAN.", "The optical frequencies at Γ are without the shift of the longitudinal modes.", "The sums over the modes are given whether or not the crystal survives to each temperature, and leave out anharmonicity and thermal expansion.", "An instability between the calculated wavevectors could be missed, as could a weak one to a uniform strain.", "The Debye temperature is that of a Debye spectrum with the same mean frequency, and can lie far from the usual one, which rests on the sound waves.", "The dispersion's lines are in the reciprocal axes of the conventional cell, and run from Γ up to the wave that doubles the primitive cell. A point with * is interpolated, which is least sure for the lowest branches, and can make a real mode imaginary. At ζ = 0 the longitudinal modes have their shift for that direction. Only the lowest and the highest modes are listed, and … stands for the rest.", "Wavevectors q are in the reciprocal axes of the conventional cell.", "The remaining notes are on the crystal's structure and ground state.", "The gap in r²SCAN is typically 20 to 30% too narrow, by our tests."], "values": {"has_imaginary_modes": false, "highest_frequency_cm-1": 1448, "optical_frequencies_at_gamma_cm-1": [50, 51, 52, 62, 66, 67, 71, 75, 85, 87, 95, 101, 104, 112, 113, 116, 118, 125, 125, 133, 138, 147, 147, 152, 152, 156, 159, 163, 163, 170, 176, 180, 197, 207, 209, 220, 228, 229, 230, 239, 246, 264, 271, 273, 290, 330, 339, 344, 346, 369, 378, 380, 383, 426, 426, 429, 431, 446, 447, 485, 492, 492, 497, 595, 600, 604, 605, 661, 661, 672, 673, 687, 687, 691, 692, 705, 711, 739, 744, 750, 752, 937, 937, 941, 941, 957, 957, 1155, 1155, 1178, 1191, 1238, 1248, 1276, 1308, 1354, 1357, 1380, 1402], "highest_longitudinal_frequency_at_gamma_cm-1": 1448, "frequencies_at_zone_boundary_cm-1": {"q = (0, 0, 1/2)": [30, 30, 37, 37, 55, 55, 62, 62, 64, 64, 80, 80, 91, 91, 102, 102, 108, 108, 120, 120, 127, 127, 136, 136, 145, 145, 154, 154, 156, 156, 166, 166, 173, 173, 198, 198, 208, 208, 225, 225, 230, 230, 242, 242, 267, 267, 291, 291, 340, 340, 342, 342, 380, 380, 388, 388, 426, 426, 429, 429, 449, 449, 489, 489, 496, 496, 598, 598, 604, 604, 661, 661, 672, 672, 687, 687, 691, 691, 711, 711, 744, 744, 751, 751, 938, 938, 941, 941, 957, 957, 1155, 1155, 1194, 1194, 1243, 1243, 1313, 1313, 1356, 1356, 1401, 1401], "q = (1/2, 0, 0)": [39, 39, 43, 56, 58, 58, 62, 63, 69, 74, 75, 84, 92, 94, 99, 99, 114, 117, 118, 122, 126, 131, 136, 136, 147, 148, 151, 152, 157, 162, 163, 169, 170, 181, 184, 197, 205, 210, 218, 219, 226, 232, 243, 247, 271, 272, 275, 287, 333, 338, 340, 342, 366, 375, 380, 380, 417, 430, 430, 456, 458, 458, 485, 492, 494, 497, 600, 600, 600, 602, 660, 662, 671, 675, 687, 690, 693, 695, 707, 716, 740, 743, 753, 757, 938, 938, 941, 942, 956, 957, 1159, 1164, 1173, 1183, 1238, 1243, 1270, 1290, 1339, 1358, 1430, 1440], "q = (1/2, 0, 1/2)": [43, 43, 50, 50, 52, 52, 62, 62, 68, 68, 88, 88, 91, 91, 94, 94, 121, 121, 121, 121, 126, 126, 135, 135, 147, 147, 152, 152, 157, 157, 167, 167, 177, 177, 192, 192, 208, 208, 218, 218, 231, 231, 244, 244, 263, 263, 286, 286, 334, 334, 342, 342, 370, 370, 381, 381, 421, 421, 443, 443, 459, 459, 488, 488, 497, 497, 599, 599, 603, 603, 661, 661, 673, 673, 689, 689, 694, 694, 710, 710, 742, 742, 755, 755, 938, 938, 941, 941, 956, 956, 1162, 1162, 1178, 1178, 1240, 1240, 1278, 1278, 1345, 1345, 1437, 1437], "q = (0, 1/2, 0)": [50, 53, 58, 58, 61, 71, 74, 74, 89, 98, 99, 101, 105, 113, 116, 119, 122, 123, 125, 127, 129, 130, 137, 143, 144, 148, 149, 150, 152, 153, 168, 168, 169, 176, 188, 196, 204, 210, 223, 224, 229, 229, 232, 237, 276, 283, 290, 291, 332, 333, 337, 339, 373, 378, 400, 401, 423, 424, 433, 433, 440, 440, 479, 482, 485, 487, 594, 596, 603, 606, 660, 661, 663, 665, 685, 685, 691, 691, 707, 707, 740, 740, 751, 754, 938, 939, 942, 943, 959, 960, 1176, 1179, 1220, 1222, 1282, 1292, 1300, 1303, 1358, 1362, 1367, 1368], "q = (0, 1/2, 1/2)": [52, 52, 57, 57, 65, 65, 75, 75, 94, 94, 105, 105, 105, 105, 118, 118, 121, 121, 128, 128, 128, 128, 140, 140, 145, 145, 148, 148, 154, 154, 163, 163, 176, 176, 191, 191, 208, 208, 226, 226, 227, 227, 234, 234, 280, 280, 291, 291, 334, 334, 336, 336, 375, 375, 401, 401, 424, 424, 432, 432, 441, 441, 480, 480, 486, 486, 595, 595, 605, 605, 660, 660, 664, 664, 685, 685, 691, 691, 707, 707, 740, 740, 752, 752, 939, 939, 943, 943, 960, 960, 1177, 1177, 1223, 1223, 1281, 1281, 1306, 1306, 1361, 1361, 1367, 1367], "q = (1/2, 1/2, 0)": [53, 56, 56, 58, 69, 70, 72, 76, 80, 84, 88, 90, 94, 101, 102, 107, 107, 123, 127, 129, 130, 137, 138, 139, 142, 147, 149, 153, 154, 158, 159, 170, 176, 183, 192, 196, 201, 211, 221, 221, 233, 236, 241, 243, 273, 275, 298, 306, 333, 336, 337, 338, 373, 383, 396, 403, 421, 429, 433, 435, 436, 442, 476, 476, 484, 486, 592, 594, 608, 611, 659, 660, 663, 665, 686, 687, 687, 688, 706, 710, 736, 740, 754, 755, 940, 941, 942, 943, 959, 960, 1185, 1187, 1205, 1210, 1276, 1278, 1278, 1290, 1356, 1364, 1387, 1387], "q = (1/2, 1/2, 1/2)": [56, 56, 56, 56, 68, 68, 75, 75, 81, 81, 89, 89, 99, 99, 103, 103, 116, 116, 128, 128, 135, 135, 141, 141, 142, 142, 150, 150, 155, 155, 163, 163, 182, 182, 195, 195, 202, 202, 228, 228, 230, 230, 243, 243, 273, 273, 303, 303, 334, 334, 337, 337, 377, 377, 399, 399, 424, 424, 434, 434, 440, 440, 476, 476, 485, 485, 593, 593, 609, 609, 659, 659, 664, 664, 686, 686, 688, 688, 707, 707, 738, 738, 754, 754, 940, 940, 942, 942, 960, 960, 1185, 1185, 1208, 1208, 1278, 1278, 1283, 1283, 1359, 1359, 1388, 1388]}, "dispersion_cm-1": {"(ζ, 0, 0)": {"ζ = 0": [0, 0, 0, 50, 51, 51, 62, 67, 70, 71, 75, 85, 87, 95, 101, 104, 112, "…", 1308, 1354, 1357, 1402, 1428], "ζ = 1/4*": [26, 27, 47, 51, 54, 54, 59, 64, 71, 71, 78, 79, 87, 91, 102, "…", 1293, 1342, 1357, 1427, 1429], "ζ = 1/2": [39, 39, 43, 56, 58, 58, 62, 63, 69, 74, 75, 84, 92, 94, 99, "…", 1290, 1339, 1357, 1430, 1440]}, "(0, ζ, 0)": {"ζ = 0": [0, 0, 0, 50, 51, 51, 63, 66, 67, 71, 75, 85, 87, 95, 101, 104, 112, "…", 1308, 1354, 1357, 1380, 1406], "ζ = 1/4*": [34, 48, 52, 54, 56, 63, 67, 71, 83, 89, 90, 92, 100, 105, 108, "…", 1306, 1350, 1358, 1375, 1390], "ζ = 1/2": [51, 53, 58, 58, 61, 71, 74, 74, 89, 98, 99, 101, 105, 113, 116, "…", 1303, 1358, 1362, 1367, 1368]}, "(0, 0, ζ)": {"ζ = 0": [0, 0, 0, 50, 51, 51, 62, 67, 67, 71, 75, 85, 89, 95, 101, 104, 112, "…", 1318, 1354, 1357, 1399, 1402], "ζ = 1/4*": [15, 19, 33, 43, 50, 55, 57, 61, 66, 74, 82, 86, 89, 89, 101, "…", 1316, 1355, 1356, 1399, 1402], "ζ = 1/2": [30, 30, 37, 37, 55, 55, 62, 62, 64, 64, 80, 80, 91, 91, 102, 102, 108, 108, 120, 120, 127, 127, 136, 136, 145, 145, 154, 154, 156, 156, "…", 1194, 1194, 1243, 1243, 1313, 1313, 1356, 1356, 1401, 1401]}}, "density_of_states": {"bin_width_cm-1": 100, "percent_of_modes": [13, 22, 12, 8, 10, 2, 10, 6, 0, 6, 0, 3, 5, 3, 1]}, "mean_frequency_cm-1": 469, "mean_frequency_by_element_cm-1": {"Cs": 65, "Zn": 189, "B": 893, "O": 497}, "debye_temperature_of_the_mean_frequency_K": 899, "widest_gap_cm-1": 195, "branch_groups": [{"branches": 48, "range_cm-1": [0, 306], "kinetic_energy_percent": {"Zn": 44, "O": 40, "Cs": 12}}, {"branches": 4, "range_cm-1": [330, 347], "kinetic_energy_percent": {"O": 71, "Zn": 20}}, {"branches": 4, "range_cm-1": [366, 403], "kinetic_energy_percent": {"O": 69, "Zn": 17, "B": 15}}, {"branches": 6, "range_cm-1": [417, 466], "kinetic_energy_percent": {"O": 72, "Zn": 15, "B": 12}}, {"branches": 4, "range_cm-1": [476, 499], "kinetic_energy_percent": {"O": 77, "B": 15}}, {"branches": 4, "range_cm-1": [592, 611], "kinetic_energy_percent": {"O": 84, "B": 12}}, {"branches": 4, "range_cm-1": [659, 675], "kinetic_energy_percent": {"O": 92}}, {"branches": 4, "range_cm-1": [685, 695], "kinetic_energy_percent": {"O": 89}}, {"branches": 2, "range_cm-1": [705, 720], "kinetic_energy_percent": {"B": 72, "O": 27}}, {"branches": 4, "range_cm-1": [736, 757], "kinetic_energy_percent": {"B": 65, "O": 34}}, {"branches": 4, "range_cm-1": [937, 943], "kinetic_energy_percent": {"O": 97}}, {"branches": 2, "range_cm-1": [956, 960], "kinetic_energy_percent": {"O": 99}}, {"branches": 8, "range_cm-1": [1155, 1320], "kinetic_energy_percent": {"B": 72, "O": 28}}, {"branches": 4, "range_cm-1": [1339, 1448], "kinetic_energy_percent": {"B": 71, "O": 29}}], "zero_point_energy_meV_per_atom": 87.2, "vibrational_free_energy_meV_per_atom": {"50 K": 87, "100 K": 85, "200 K": 74, "298 K": 56, "600 K": -31, "1000 K": -197}, "vibrational_entropy_J_per_K_mol_atoms": {"50 K": 2.2, "100 K": 6.6, "200 K": 14.3, "298 K": 20.4, "600 K": 33.9, "1000 K": 45.5}, "isochoric_heat_capacity_J_per_K_mol_atoms": {"50 K": 4.2, "100 K": 8.6, "200 K": 13.7, "298 K": 16.8, "600 K": 21.6, "1000 K": 23.5}, "isochoric_specific_heat_at_298_K_J_per_g_K": 0.502, "mean_on_site_force_constant_N_per_m": {"Cs": 38, "Zn": 194, "B": 615, "O": 336}, "rms_displacement_along_one_axis_at_298_K_Å": {"Cs": 0.128, "Zn": 0.097, "B": 0.092, "O": 0.112}, "rms_displacement_along_one_axis_at_0_K_Å": {"Cs": 0.046, "Zn": 0.044, "B": 0.055, "O": 0.062}, "rms_displacement_by_axis_at_298_K_Å": {"Cs": {"a": 0.135, "b": 0.137, "c": 0.113}, "Zn": {"a": 0.102, "b": 0.086, "c": 0.101}, "B": {"a": 0.098, "b": 0.085, "c": 0.093}, "O": {"a": 0.125, "b": 0.1, "c": 0.113}}}, "structure": {"cell": {"a": 6.859, "b": 5.015, "c": 12.951, "beta": 92.51}, "sites": [["Cs", "2e", 0, 0.24, 0.25], ["Zn", "4g", 0.212, 0.3333, 0.5609], ["Zn", "4g", 0.4867, 0.1468, 0.1263], ["B", "2f", 0.5, 0.6517, 0.25], ["B", "4g", 0.193, 0.1534, 0.958], ["O", "2f", 0.5, 0.3753, 0.25], ["O", "4g", 0.044, 0.2482, 0.8981], ["O", "4g", 0.271, 0.1017, 0.4426], ["O", "4g", 0.2769, 0.2981, 0.04], ["O", "4g", 0.4055, 0.2107, 0.6707]], "relaxed_in": "r²SCAN", "starting_structure": "a calculated one from the Materials Project"}, "ground_state": {"method": "r²SCAN", "program": "dft", "energy_above_hull_meV_per_atom": 2, "magnetic_order": "none"}, "notes_on_the_results": {"notes": ["The zone's boundary is listed only where a wave doubles the cell. The softest mode there has 44% of its kinetic energy on Zn, 27% on Cs and 24% on O, and moves the atoms mostly along a."]}, "run_times": {"this_property": ["r²SCAN single point (34 atoms, 32 k-points): 29 s on 4 vCPUs (AMD EPYC).", "r²SCAN single point, 239 runs: from 8 s (34 atoms, 32 k-points) to 69 s (68 atoms, 16 k-points) on 16 vCPUs, summing to 83 min.", "r²SCAN DFPT permittivity and Born charges with their ground state (34 atoms, 24 k-points, further k-points of its own for the field's response): 34 s on 16 vCPUs (AMD EPYC).", "phonopy, phonon spectrum and thermal properties from given force constants (34 atoms): 9 s on 4 vCPUs (AMD EPYC).", "phonopy, phonon density of states from given force constants (34 atoms): 3 s on 4 vCPUs (AMD EPYC).", "phonopy, phonon dispersion from given force constants (34 atoms): 2 s on 4 vCPUs (AMD EPYC).", "Together these used 22 vCPU-hours."]}}